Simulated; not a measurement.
{"formula": "Ba3SbAs", "space_group": "P2_1/c", "property": "spin–orbit splittings at the band edges", "method": {"name": "r²SCAN with spin–orbit coupling", "program": "dft", "known_error": "In our tests on 11 semiconductors with no atom heavier than tellurium, r²SCAN's split-off energies were typically 5% under the measured ones (in Carrier and Wei, arXiv:cond-mat/0403409), while its gaps are usually too narrow, and its spin splittings have had only one test against measurement (Sakano et al., arXiv:1205.3005)."}, "notes": ["The bands, and so the gap, were made self-consistent with spin–orbit coupling, with no atom moved.", "The crystal has an inversion, which with time reversal keeps every level twofold, so no band's spins are split.", "Coordinates of k are in the reciprocal axes of the conventional cell.", "The remaining notes are on the crystal's structure and ground state.", "Without spin–orbit coupling, a narrow gap in r²SCAN+rVV10 of a compound of Sb, Te, Hg or Tl can be too wide as well as too narrow."], "values": {"r²SCAN_gap_without_the_coupling_eV": 0.9, "r²SCAN_gap_with_the_coupling_eV": 0.85, "valence_top_at": "zone-boundary point k = (0.5, 0, 0)", "conduction_bottom_at": "near k = (0.06, 0, 0.46)", "valence_spin_splitting_meV": 0, "valence_spin_splitting_coefficient_α_eV_Å": 0, "conduction_spin_splitting_meV": 0, "conduction_spin_splitting_coefficient_α_eV_Å": 0}, "structure": {"cell": {"a": 9.745, "b": 9.064, "c": 9.367, "beta": 99.86}, "sites": [["Ba", "4e", 0.0514, 0.0044, 0.2218], ["Ba", "4e", 0.2666, 0.1125, 0.5823], ["Ba", "4e", 0.3735, 0.7071, 0.4804], ["Sb", "4e", 0.4091, 0.0651, 0.2639], ["As", "4e", 0.0625, 0.7168, 0.0168]], "relaxed_in": "r²SCAN+rVV10", "starting_structure": "a calculated one from the Alexandria database"}, "ground_state": {"method": "r²SCAN+rVV10", "program": "dft", "energy_above_hull_meV_per_atom": 28, "magnetic_order": "none"}, "notes_on_the_results": {"notes": ["Without the coupling, neither edge is a threefold level that lies clear of the other bands, so no split-off energy is given."]}, "run_times": {"this_property": ["r²SCAN single point (20 atoms, 18 k-points): 28 s on 4 vCPUs (AMD EPYC).", "r²SCAN single point (20 atoms, 54 k-points): 16 s on 16 vCPUs (AMD EPYC).", "r²SCAN single point with band energies, 3 runs (20 atoms, 36 k-points): from 28 s (bands at 52 k-points) to 55 s (bands at 90 k-points) on 16 vCPUs (AMD EPYC), summing to 2.0 min.", "r²SCAN+SOC single point with band energies (20 atoms, 3×3×3 k-mesh, with a search for the band edges over many further k-points): 70 s on 16 vCPUs (AMD EPYC).", "Together these used 57 vCPU-minutes."]}}